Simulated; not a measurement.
{"formula": "Zr6Ni16Ge7", "space_group": "Fm-3m", "property": "phonon spectrum", "method": {"name": "harmonic phonons by finite displacements in r²SCAN", "program": "The DFT code for the forces and phonopy 4.13 for the interpolation, with our own scripts for the force constants and sums", "known_error": "In our tests on crystals that r²SCAN makes metals without moments, the entropy at 298 K was typically 2% from the measured one and at worst 13% too low (13 crystals), the highest optical frequency at Γ, without any longitudinal shift, typically 4% and at worst 14% (14), and the zone's boundary wasn't tested."}, "notes": ["The force constants are from frozen waves at 3 distinct wavevectors, on a superlattice that is at least 16 Å across.", "The electrons are smeared by 0.15 eV, which weakens any anomaly that comes from the Fermi surface.", "The sums over the modes are given whether or not the crystal survives to each temperature, and leave out anharmonicity, thermal expansion and the electrons' part.", "The k-points can move a metal's low modes far: in our tests a denser mesh raised one by half in one metal, and made a large imaginary one real in another.", "An instability that the Fermi surface causes between the calculated wavevectors could be missed, as could a weak one to a uniform strain.", "The Debye temperature is that of a Debye spectrum with the same mean frequency, and can lie far from the usual one, which rests on the sound waves.", "The dispersion's lines are in the reciprocal axes of the conventional cell, and run from Γ up to the wave that doubles the primitive cell. A point with * is interpolated, which is least sure for the lowest branches, and can make a real mode imaginary."], "structure": {"cell": {"a": 11.568}, "sites": [["Zr", "24e", 0.2923, 0, 0], ["Ni", "32f", 0.1187, 0.1187, 0.1187], ["Ni", "32f", 0.3306, 0.3306, 0.3306], ["Ge", "4a", 0, 0, 0], ["Ge", "24d", 0, 0.25, 0.25]], "relaxed_in": "r²SCAN", "starting_structure": "a calculated one from the Materials Project"}, "values": {"has_imaginary_modes": false, "highest_frequency_cm-1": 311, "optical_frequencies_at_gamma_cm-1": [106, 106, 117, 117, 117, 117, 117, 117, 123, 123, 131, 131, 131, 136, 136, 136, 139, 139, 139, 141, 141, 141, 146, 146, 151, 151, 151, 160, 160, 160, 167, 167, 167, 172, 172, 172, 173, 173, 173, 176, 182, 184, 184, 184, 184, 184, 187, 187, 187, 196, 196, 196, 203, 210, 210, 210, 211, 211, 211, 217, 227, 227, 227, 243, 245, 245, 245, 246, 246, 249, 249, 249, 254, 266, 266, 266, 281, 281, 281, 310, 310, 310, 311, 311], "frequencies_at_zone_boundary_cm-1": {"L": [76, 76, 78, 78, 107, 107, 119, 119, 123, 123, 124, 124, 125, 129, 132, 136, 136, 138, 140, 140, 141, 141, 144, 145, 145, 152, 152, 152, 154, 154, 156, 157, 157, 158, 163, 163, 170, 171, 172, 173, 173, 175, 175, 177, 178, 178, 181, 181, 185, 188, 188, 196, 196, 196, 201, 203, 203, 207, 207, 211, 211, 212, 212, 215, 225, 225, 234, 234, 236, 238, 238, 241, 248, 266, 266, 270, 270, 274, 276, 276, 280, 291, 294, 310, 310, 310, 310], "X": [84, 84, 86, 86, 93, 108, 108, 115, 115, 116, 116, 118, 121, 134, 134, 135, 135, 135, 137, 141, 147, 150, 150, 150, 151, 151, 157, 158, 160, 161, 162, 164, 164, 167, 167, 169, 169, 171, 171, 174, 174, 175, 176, 176, 181, 181, 182, 182, 183, 184, 187, 188, 188, 194, 194, 201, 201, 206, 208, 211, 212, 212, 212, 212, 220, 227, 227, 227, 229, 236, 236, 243, 267, 267, 268, 270, 271, 271, 279, 280, 280, 290, 304, 306, 307, 307, 311]}, "dispersion_cm-1": {"(ζ, 0, 0)": {"ζ = 0": [0, 0, 0, 106, 106, 117, 117, 117, 117, 117, 117, 123, 123, 131, 131, 131, 136, 136, 136, 139, 139, 139, 141, 141, 141, 146, 146, 151, 151, 151, 160, 160, 160, 167, 167, 167, 172, 172, 172, 173, 173, 173, 176, 182, 184, 184, 184, 184, 184, 187, 187, 187, 197, 197, 197, 203, 210, 210, 210, 211, 211, 211, 217, 227, 227, 227, 243, 245, 245, 245, 246, 246, 249, 249, 249, 254, 266, 266, 266, 281, 281, 281, 310, 310, 310, 311, 311], "ζ = 1/2*": [46, 46, 84, 98, 109, 110, 110, 115, 115, 118, 119, 120, 122, 122, 135, 135, 135, 138, 138, 139, 141, 145, 145, 146, 147, 148, 150, 151, 153, 153, 158, 158, 159, 168, 168, 169, 171, 173, 175, 175, 175, 177, 177, 179, 180, 181, 181, 182, 184, 187, 187, 188, 194, 194, 199, 203, 207, 207, 207, 209, 218, 218, 218, 222, 224, 226, 226, 227, 237, 237, 239, 244, 257, 257, 259, 269, 273, 273, 275, 280, 280, 280, 308, 309, 309, 309, 311], "ζ = 1": [84, 84, 86, 86, 93, 108, 108, 115, 115, 116, 116, 118, 121, 134, 134, 135, 135, 135, 137, 141, 147, 150, 150, 150, 151, 151, 157, 158, 160, 161, 162, 164, 164, 167, 167, 169, 169, 171, 171, 174, 174, 175, 176, 176, 181, 181, 182, 182, 183, 184, 187, 188, 188, 194, 194, 201, 201, 206, 208, 211, 212, 212, 212, 212, 220, 227, 227, 227, 229, 236, 236, 243, 267, 267, 268, 270, 271, 271, 279, 280, 280, 290, 304, 306, 307, 307, 311]}, "(ζ, ζ, 0)": {"ζ = 0": [0, 0, 0, 106, 106, 117, 117, 117, 117, 117, 117, 123, 123, 131, 131, 131, 136, 136, 136, 139, 139, 139, 141, 141, 141, 146, 146, 151, 151, 151, 160, 160, 160, 167, 167, 167, 172, 172, 172, 173, 173, 173, 176, 182, 184, 184, 184, 184, 184, 187, 187, 187, 197, 197, 197, 203, 210, 210, 210, 211, 211, 211, 217, 227, 227, 227, 243, 245, 245, 245, 246, 246, 249, 249, 249, 254, 266, 266, 266, 281, 281, 281, 310, 310, 310, 311, 311], "ζ = 1/2*": [64, 64, 97, 100, 102, 102, 109, 113, 115, 116, 124, 124, 127, 130, 132, 133, 135, 136, 140, 141, 143, 145, 148, 149, 149, 149, 151, 154, 154, 155, 156, 157, 161, 164, 165, 166, 168, 172, 175, 175, 175, 176, 177, 178, 178, 179, 181, 182, 183, 185, 191, 193, 194, 195, 198, 202, 205, 207, 210, 210, 211, 214, 217, 217, 217, 224, 227, 228, 234, 236, 242, 251, 257, 260, 263, 270, 271, 275, 277, 277, 280, 286, 301, 307, 309, 311, 311], "ζ = 1": [84, 84, 86, 86, 93, 108, 108, 115, 115, 116, 116, 118, 121, 134, 134, 135, 135, 135, 137, 141, 147, 150, 150, 150, 151, 151, 157, 158, 160, 161, 162, 164, 164, 167, 167, 169, 169, 171, 171, 174, 174, 175, 176, 176, 181, 181, 182, 182, 183, 184, 187, 188, 188, 194, 194, 201, 201, 206, 208, 211, 212, 212, 212, 212, 220, 227, 227, 227, 229, 236, 236, 243, 267, 267, 268, 270, 271, 271, 279, 280, 280, 290, 304, 306, 307, 307, 311]}, "(ζ, ζ, ζ)": {"ζ = 0": [0, 0, 0, 106, 106, 117, 117, 117, 117, 117, 117, 123, 123, 131, 131, 131, 136, 136, 136, 139, 139, 139, 141, 141, 141, 146, 146, 151, 151, 151, 160, 160, 160, 167, 167, 167, 172, 172, 172, 173, 173, 173, 176, 182, 184, 184, 184, 184, 184, 187, 187, 187, 197, 197, 197, 203, 210, 210, 210, 211, 211, 211, 217, 227, 227, 227, 243, 245, 245, 245, 246, 246, 249, 249, 249, 254, 266, 266, 266, 281, 281, 281, 310, 310, 310, 311, 311], "ζ = 1/4*": [40, 40, 73, 102, 102, 110, 110, 118, 118, 120, 120, 125, 125, 128, 131, 131, 135, 135, 138, 141, 141, 144, 144, 146, 146, 149, 149, 151, 151, 153, 156, 156, 157, 165, 167, 167, 171, 173, 174, 174, 176, 176, 176, 177, 177, 181, 182, 182, 184, 185, 191, 191, 191, 201, 201, 205, 205, 209, 209, 211, 211, 212, 216, 218, 227, 227, 233, 239, 239, 240, 240, 242, 249, 258, 258, 267, 269, 269, 276, 280, 280, 281, 306, 310, 310, 311, 311], "ζ = 1/2": [76, 76, 78, 78, 107, 107, 119, 119, 123, 123, 124, 124, 125, 129, 132, 136, 136, 138, 140, 140, 141, 141, 144, 145, 145, 152, 152, 152, 154, 154, 156, 157, 157, 158, 163, 163, 170, 171, 172, 173, 173, 175, 175, 177, 178, 178, 181, 181, 185, 188, 188, 196, 196, 196, 201, 203, 203, 207, 207, 211, 211, 212, 212, 215, 225, 225, 234, 234, 236, 238, 238, 241, 248, 266, 266, 270, 270, 274, 276, 276, 280, 291, 294, 310, 310, 310, 310]}}, "density_of_states": {"bin_width_cm-1": 20, "percent_of_modes": [0, 0, 1, 1, 3, 6, 10, 15, 15, 11, 11, 6, 4, 9, 2, 5]}, "mean_frequency_cm-1": 186, "mean_frequency_by_element_cm-1": {"Zr": 163, "Ni": 190, "Ge": 198}, "debye_temperature_of_the_mean_frequency_K": 358, "widest_gap_cm-1": 0, "zero_point_energy_meV_per_atom": 34.7, "vibrational_free_energy_meV_per_atom": {"50 K": 34, "100 K": 32, "200 K": 17, "298 K": -9, "600 K": -132, "1000 K": -353}, "vibrational_entropy_J_per_K_mol_atoms": {"50 K": 1.7, "100 K": 8.2, "200 K": 20.9, "298 K": 29.8, "600 K": 46.6, "1000 K": 59.2}, "isochoric_heat_capacity_J_per_K_mol_atoms": {"50 K": 4.9, "100 K": 14.3, "200 K": 21.3, "298 K": 23.2, "600 K": 24.5, "1000 K": 24.8}, "isochoric_specific_heat_at_298_K_J_per_g_K": 0.337, "mean_on_site_force_constant_N_per_m": {"Zr": 153, "Ni": 136, "Ge": 189}, "rms_displacement_along_one_axis_at_298_K_Å": {"Zr": 0.066, "Ni": 0.071, "Ge": 0.067}, "rms_displacement_along_one_axis_at_0_K_Å": {"Zr": 0.035, "Ni": 0.041, "Ge": 0.037}}, "ground_state": {"method": "r²SCAN", "program": "dft", "energy_above_hull_meV_per_atom": 0, "magnetic_order": "none"}, "notes_on_the_results": {"notes": ["The zone's boundary is listed only where a wave doubles the cell. The softest mode there has 43% of its kinetic energy on Ni, 35% on Zr and 22% on Ge, and moves the atoms mostly across the wavevector.", "The spectrum has no gap wider than 6 cm⁻¹."]}, "run_times": {"this_property": ["r²SCAN single point (29 atoms, 6×6×6 k-mesh): 61 s on 4 vCPUs (Intel Xeon).", "r²SCAN single point, 28 runs: from 1.9 min (29 atoms, 6×6×6 k-mesh) to 9.1 min (58 atoms, 108 k-points) on 16 vCPUs, summing to 2.2 h.", "phonopy, phonon spectrum and thermal properties from given force constants (29 atoms): 2 s on 4 vCPUs (AMD EPYC).", "phonopy, phonon density of states from given force constants (29 atoms): 2 s on 4 vCPUs (AMD EPYC).", "phonopy, phonon dispersion from given force constants (29 atoms): 2 s on 4 vCPUs (AMD EPYC).", "Together these used 35 vCPU-hours."]}}